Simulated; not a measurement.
{"material": "amorphous La₉₅Zr₅ oxide", "family": "amorphous high-κ oxides", "design": {"base": "La", "second": "Zr", "second_percent": 5, "third": null, "third_percent": 0, "fourth": null, "fourth_percent": 0, "nitrogen": 0}, "nominal_atomic_percent": {"La": 37.62, "O": 60.4, "Zr": 1.98}, "method": "One cell of this glass, which learned potentials quenched from the melt and DFT then relaxed. One cell's values scatter about the glass's. Springs kept the hot anions from pairing. So fast a quench leaves more disorder than a real glass has, and the composition may really crystallise or unmix. VASP then calculated the cells in r²SCAN+rVV10 at one k-point, without spin. A cell counts as relaxed if no force is over 0.15 eV/Å. A learned potential proposes how the ions follow a strain or a field, and directions in which it slides are pinned. That can leave one cell's modulus a fifth too high. The moduli are Voigt's averages, an upper bound. Neighbours are counted within 1.32 times the cation's usual distance to its three nearest anions, and their means are over the cations. The mean bond length averages each kind of bond's median. The formation energy is from the elements' crystals and molecules, whose runs had their own cutoff and k-meshes, with no correction. The electrons' responses are plain r²SCAN's. The spectrum is of independent electrons on a finer mesh, with the empty bands raised by HSE06's shift. Tauc's line is fitted where α is 30,000 to 200,000 per cm, and no gap is given where it ends well below the cells' lowest transitions. The index is at 633 nm, from ε∞ in a finite field, with that spectrum's dispersion.", "check_against_measurements": {"summary": "Against measurements on dense films and bulk glasses of oxides and oxynitrides, this method's mean error, and its root-mean-square error in a change, were: density 1% low and 5% (45 cases); Young's modulus 18% low and 21% (29 cases); index 1% high and 3% (34 cases); dielectric constant κ 3% low and 37% (76 cases); Tauc gap 13% low and 23% (31 cases, and 1 with no value). Over amorphous materials of all sorts, they were 1% high and 2% for 50 bond lengths, and 1% high and 13% for 53 coordination numbers. No formation energy or thermal conductivity was compared.", "properties": {"density": {"bar": "met", "least_change_taken_as_resolved": "12%"}, "Young's modulus": {"bar": "missed, with an error in a change of 21% (23% among films), against a bar of 11% and 64% for predicting no change", "least_change_taken_as_resolved": "26%"}, "refractive index": {"bar": "missed, with an error in a change of 4.1% among films, against a bar of 3.5% and 19% for predicting no change", "least_change_taken_as_resolved": "7%"}, "dielectric constant κ": {"bar": "missed, with an error in a change of 37% (45% among films), against a bar of 15% and 90% for predicting no change", "least_change_taken_as_resolved": "57%"}, "Tauc gap": {"bar": "missed, with an error in a change of 23%, against a bar of 9% and 39% for predicting no change", "least_change_taken_as_resolved": "26%"}, "mean bond length": {"bar": "missed, with an error in a change of 2.7% among films, against a bar of 2% and 22% for predicting no change", "least_change_taken_as_resolved": "4%"}, "mean coordination number": {"bar": "missed, with an error in a change of 13% (15% among films), against a bar of 10% and 69% for predicting no change", "least_change_taken_as_resolved": "17%"}}}, "known_limit": "In the comparison with measurements, five of nine films with much La or Zr had a calculated κ of 1.6 to 1.8 times the measured one, though two of LaLuO₃ had a third too little. So a rise in κ that comes from adding either may not be real.", "atoms_in_the_cell": {"La": 38, "O": 61, "Zr": 2}, "density_g_per_cm3": 6.093, "youngs_modulus_gpa": 82.299, "mean_coordination": 6.05, "mean_bond_length_angstrom": 2.431, "formation_energy_ev_per_atom": -3.666, "bulk_modulus_gpa": 83.438, "shear_modulus_gpa": 30.81, "failures": [], "structure_from_the_learned_potential": {"cubic_cell_side_angstrom": 12.057, "positions_angstrom": {"La": [[2.875, 2.552, 11.78], [0.844, 8.605, 1.788], [10.289, 8.105, 11.136], [11.469, 4.484, 8.009], [3.292, 5.915, 2.554], [4.007, 9.615, 3.654], [2.181, 7.493, 8.288], [0.937, 10.524, 10.409], [9.01, 2.817, 2.736], [0.964, 5.586, 11.466], [9.996, 0.085, 9.022], [7.279, 2.505, 7.072], [10.534, 8.493, 7.808], [10.491, 1.469, 5.619], [4.038, 1.092, 5.969], [4.192, 11.319, 0.34], [1.357, 10.655, 6.388], [10.043, 9.439, 4.012], [3.119, 4.444, 6.011], [4.406, 10.558, 8.609], [0.554, 3.401, 2.873], [4.611, 4.654, 9.301], [8.415, 4.985, 9.614], [7.365, 10.821, 6.276], [4.085, 7.762, 11.414], [9.156, 5.391, 5.39], [10.499, 11.633, 1.061], [0.637, 6.832, 5.113], [7.072, 8.37, 2.329], [1.397, 0.069, 3.063], [9.855, 6.195, 2.028], [1.493, 1.519, 8.761], [6.4, 5.205, 0.677], [7.202, 11.962, 2.49], [10.713, 2.728, 11.476], [7.248, 8.666, 9.92], [7.043, 2.048, 11.223], [5.47, 7.546, 6.292]], "O": [[0.044, 11.117, 8.385], [11.396, 0.456, 10.942], [3.547, 9.038, 7.01], [7.684, 4.952, 2.798], [8.116, 3.943, 11.851], [8.617, 1.198, 0.909], [10.742, 4.827, 10.215], [10.755, 4.044, 1.505], [8.741, 0.658, 7.03], [5.273, 3.266, 5.703], [2.977, 1.178, 1.562], [7.879, 3.3, 4.891], [2.788, 0.334, 10.656], [4.118, 6.079, 7.501], [5.085, 3.923, 2.598], [8.714, 7.533, 3.718], [8.716, 10.138, 2.16], [11.632, 9.784, 0.038], [2.631, 10.332, 1.751], [0.051, 8.039, 9.63], [0.571, 8.529, 6.678], [8.361, 7.246, 0.522], [5.497, 0.847, 3.933], [1.041, 3.201, 10.51], [5.602, 10.257, 1.949], [11.755, 10.502, 2.785], [5.424, 9.895, 10.79], [11.527, 6.921, 0.588], [6.623, 3.46, 9.097], [2.882, 2.229, 4.063], [0.259, 0.269, 5.15], [5.995, 6.429, 10.454], [5.607, 1.108, 1.071], [1.732, 5.019, 4.113], [2.885, 6.1, 10.18], [2.362, 7.911, 3.642], [2.336, 7.116, 0.692], [1.313, 5.527, 7.098], [3.147, 2.886, 7.825], [11.572, 2.157, 7.734], [8.954, 7.209, 9.198], [11.388, 7.549, 3.354], [9.019, 1.951, 10.012], [9.044, 0.674, 3.829], [1.972, 4.239, 1.156], [11.769, 1.385, 1.888], [6.184, 9.311, 4.699], [5.803, 0.238, 7.225], [2.972, 11.296, 4.706], [4.956, 3.627, 11.482], [10.707, 3.597, 4.379], [6.432, 9.282, 7.856], [9.13, 4.154, 7.474], [2.802, 11.969, 7.617], [6.98, 5.802, 5.83], [4.625, 5.904, 4.575], [2.846, 9.211, 9.923], [5.193, 7.077, 1.467], [9.492, 9.866, 6.244], [10.739, 6.445, 6.596], [9.231, 9.987, 9.807]], "Zr": [[4.431, 2.009, 2.742], [6.211, 4.534, 4.388]]}}, "structure_relaxed_by_dft": {"cubic_cell_side_angstrom": 12.06, "positions_angstrom": {"La": [[2.978, 2.64, 11.884], [0.844, 8.636, 1.756], [10.379, 8.077, 11.065], [11.487, 4.606, 8.004], [3.314, 5.977, 2.506], [3.982, 9.697, 3.742], [2.218, 7.456, 8.26], [1.068, 10.777, 10.461], [9.094, 2.756, 2.742], [0.979, 5.654, 11.366], [9.974, 12.042, 9.073], [7.285, 2.512, 7.03], [10.591, 8.455, 7.795], [10.475, 1.487, 5.674], [3.997, 1.078, 6.039], [4.182, 11.353, 0.409], [1.298, 10.665, 6.504], [10.026, 9.496, 4.013], [3.157, 4.466, 5.919], [4.438, 10.549, 8.596], [0.596, 3.416, 2.835], [4.645, 4.666, 9.26], [8.393, 5.015, 9.585], [7.393, 10.854, 6.254], [4.107, 7.788, 11.381], [9.176, 5.387, 5.344], [10.434, 11.586, 0.981], [0.664, 6.857, 5.056], [7.058, 8.377, 2.325], [1.269, 0.047, 3.122], [9.87, 6.22, 1.996], [1.58, 1.731, 8.807], [6.446, 5.196, 0.645], [7.137, 11.962, 2.559], [10.679, 2.756, 11.465], [7.26, 8.677, 9.976], [7.02, 2.024, 11.248], [5.538, 7.557, 6.289]], "O": [[11.942, 10.745, 8.498], [11.509, 0.522, 10.876], [3.616, 9.059, 6.97], [7.724, 4.937, 2.768], [8.153, 3.904, 11.812], [8.545, 1.158, 0.999], [10.672, 4.719, 10.204], [10.763, 4.052, 1.494], [8.762, 0.665, 7.099], [5.278, 3.215, 5.555], [2.838, 1.286, 1.684], [7.906, 3.283, 4.846], [2.852, 0.456, 10.751], [4.162, 6.091, 7.457], [5.064, 3.915, 2.585], [8.704, 7.552, 3.702], [8.682, 10.163, 2.151], [11.732, 9.799, 11.977], [2.58, 10.412, 1.802], [0.06, 7.339, 9.567], [0.613, 8.501, 6.666], [8.418, 7.27, 0.461], [5.328, 0.707, 3.961], [1.163, 3.305, 10.531], [5.563, 10.237, 1.961], [11.676, 10.506, 2.67], [5.393, 9.933, 10.802], [11.537, 6.943, 0.572], [6.658, 3.452, 9.044], [2.807, 2.289, 4.204], [0.046, 0.044, 5.182], [6.069, 6.412, 10.416], [5.5, 1.159, 1.127], [1.738, 5.054, 4.043], [2.973, 6.109, 10.158], [2.378, 7.957, 3.616], [2.363, 7.195, 0.643], [1.362, 5.51, 7.02], [3.258, 2.929, 7.778], [11.698, 2.221, 7.685], [8.956, 7.248, 9.173], [11.388, 7.607, 3.342], [8.992, 1.778, 10.115], [8.885, 0.556, 4.007], [2.009, 4.314, 1.168], [11.567, 1.356, 2.002], [6.208, 9.346, 4.676], [5.798, 0.228, 7.228], [2.833, 11.327, 4.785], [5.049, 3.641, 11.449], [10.751, 3.594, 4.365], [6.469, 9.305, 7.872], [9.176, 4.145, 7.445], [2.715, 11.989, 7.764], [7.002, 5.752, 5.838], [4.69, 5.952, 4.521], [2.8, 9.236, 9.886], [5.223, 7.059, 1.388], [9.477, 9.803, 6.29], [10.762, 6.47, 6.536], [9.165, 10.042, 10.037]], "Zr": [[4.344, 2.023, 2.857], [6.239, 4.542, 4.331]]}}, "run_times": ["melt and quench on the learned potential PET-MAD-S 1.6 (with VASP's single points, to correct its pressure), 6 runs (101 atoms): 15,364 to 27,440 s each on 4 vCPUs (AMD EPYC).", "r²SCAN+rVV10 relaxation in VASP, 6 runs (101 atoms): 1,217 to 2,106 s each on 16 vCPUs (AMD EPYC, Intel Xeon).", "r²SCAN response to a field in VASP, 4 runs (101 atoms): 2,104 to 6,891 s each on 16 vCPUs (AMD EPYC, Intel Xeon).", "r²SCAN+rVV10 force constants in VASP, 4 runs (101 atoms): 1,582 to 2,297 s each on 16 vCPUs (AMD EPYC, Intel Xeon).", "r²SCAN+rVV10 elastic constants in VASP, 6 runs (101 atoms): 2,239 to 5,949 s each on 16 vCPUs (AMD EPYC, Intel Xeon).", "HSE06 levels in VASP, 4 runs (101 atoms): 410 to 582 s each on 16 vCPUs (Intel Xeon).", "r²SCAN optical spectrum in VASP, 4 runs (101 atoms): 1,378 to 2,998 s each on 16 vCPUs (AMD EPYC, Intel Xeon)."]}